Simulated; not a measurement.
{"material": "amorphous SiO₂/largely crystalline HfO₂ with an oxide layer of 50% Ba and 50% Dy", "family": "dipole layers between amorphous silica and largely crystalline hafnia", "design": {"dopant": "Dy", "codopant": "Ba", "share": 50}, "added_cations_1e14_per_cm2": {"Ba": 3.63, "Dy": 3.63}, "method": "Learned potentials made this structure. NEP89 quenched the two films, and PET-MAD relaxed them, and then, with every mass set to 25 u, melted the middle of the stack at 5000 K, held it at 3200 K for 4.5 ps, cooled it to 1400 K in 9 ps and then to 100 K, and relaxed it. r²SCAN in our DFT code at 500 eV (PAW, Γ point, dipole correction) then relaxed it for up to 12 steps, towards 0.12 eV/Å. Atoms tagged 0 stayed where the potentials put them, and those tagged 2 moved as one body. The undoped stacks' and crystalline oxides' values were calculated beforehand in our DFT code, with the same PAW files. A threshold shift is the vacuum step of a blank, which is the same stack with a layer of HfO₂, less this stack's. The learned potential is poor for open 4f shells, so it melted Y in place of Dy, and only the DFT relaxation tells the two apart. There Dy is trivalent, with its 4f electrons held in the core, so their levels are left out of the gap.", "check_against_measurements": "This method missed its check: for six elements, differences between mean shifts were 0.32 V off, where 0.25 was allowed and predicting no change gives 0.44. That supports a large change's direction, and not its size. The other quantities are unchecked. No measured shift was compared for Ba. Measured with Dy alone, in other stacks: about −0.25 V from a 1 nm cap, of which an unknown share reached the interface (Van Elshocht et al., Journal of Vacuum Science and Technology B 27, 209, 2009).", "limits": "There is no silicon channel, gate metal or fixed charge, and the layer was put at the interface by hand. The potentials have no explicit long-range electrostatics. PET-MAD's energies favour large dipoles more than r²SCAN's do, so it probably exaggerates differences between layers. The slab's free faces can set its gap. The melt's height is fixed by an assumed volume for each oxide, which the added thickness mostly repeats.", "note": "This is one small glass. Its step scatters from glass to glass by 0.6 to 1.2 V, depending on the layer, so only the mean of many is a prediction. A state's shares are as our DFT code divides it among the atoms, and another division would give other shares.", "caution": "Some of these results are doubtful; see the notes after them.", "zero_of_the_shifts": "The blank only adds HfO₂ to HfO₂, which should shift nothing, yet its vacuum step lies 0.26 ± 0.05 V from that of the stack with no layer, for an unknown cause. So the zero of these shifts is unsure by about that much, and those from the blank were mostly more negative than the measured ones.", "threshold_shift_of_all_cells_V": {"mean": -0.98, "standard_error": 0.08, "cells": 128, "mean_from_the_stack_with_no_layer": -0.715}, "r2SCAN": {"vacuum_step_hafnia_less_silica_eV": -0.798, "slab_gap_eV": 4.216, "highest_filled_state_shares": {"Si": 0.0, "O": 0.95, "Hf": 0.05, "Dy": 0.0, "Ba": 0.0}, "lowest_empty_state_shares": {"Si": 0.08, "O": 0.66, "Hf": 0.05, "Dy": 0.08, "Ba": 0.13}, "threshold_shift_V": -1.294, "largest_force_left_eV_per_angstrom": 0.119, "dopants": {"Ba": {"effective_coordination_number": 4.73, "oxygen_bond_angstrom": 2.678, "share_of_its_oxygens_on_Si": 0.48, "share_of_its_oxygens_on_Hf": 0.62}, "Dy": {"effective_coordination_number": 5.1, "oxygen_bond_angstrom": 2.242, "share_of_its_oxygens_on_Si": 0.57, "share_of_its_oxygens_on_Hf": 0.52}}, "Si_O_Si_bridges": 40, "oxygens_on_one_Si": 16, "O_O_bonds": 0}, "structure_from_the_learned_potentials": {"cell_angstrom": [10.5, 10.5, 30.0], "elements": "Si O Si Si Si O O O O Si O O Si O O O O O Si O O Si O O Si Si O Si O Si O O O O Si O O Si O Si O O O Si Si O Si Si Si O Si O O O Si O O O O O O O O Si O O O O O Si O O O Hf Hf Hf Hf Hf Hf O Hf O Hf O O O O O Hf Hf O O O O Hf O O O Hf O O O O O Hf O O O O Hf Hf Hf Hf O O O O O O O O Hf O Hf O O O Hf O O O O Hf O O O O Hf O Hf O O Hf O O Dy O O Dy Dy O Ba Dy Ba O O O O O O Ba Ba", "tags": "111101100011101111100011001001100010010001111001001111000110010000110111121221211111212122211222211112121211212212112211112112211122112222221222111111111111111111", "positions_angstrom": [[10.474, 10.021, 17.423], [1.479, 10.034, 16.828], [4.736, 8.193, 13.723], [2.211, 7.24, 9.787], [8.864, 7.868, 6.609], [9.22, 1.952, 12.306], [8.569, 1.518, 14.589], [5.533, 2.681, 6.946], [7.373, 4.471, 6.306], [2.384, 2.802, 9.162], [1.37, 5.852, 10.222], [7.135, 3.026, 11.608], [6.26, 5.998, 14.785], [10.433, 10.126, 8.837], [5.418, 2.222, 10.112], [8.678, 1.426, 9.905], [9.05, 7.857, 10.799], [5.878, 0.982, 16.157], [7.946, 7.578, 9.697], [9.747, 3.645, 5.657], [7.304, 3.575, 8.75], [9.928, 2.061, 6.037], [3.831, 7.043, 13.078], [1.961, 4.429, 14.738], [4.35, 5.27, 9.066], [6.373, 3.944, 7.456], [2.271, 8.273, 10.963], [0.784, 9.171, 7.825], [3.167, 4.187, 8.947], [0.707, 3.895, 13.901], [10.295, 10.203, 13.38], [6.188, 0.344, 5.927], [8.029, 0.079, 7.773], [1.421, 7.861, 8.51], [9.847, 1.188, 13.663], [2.064, 2.247, 7.698], [4.922, 0.519, 8.28], [5.536, 3.403, 11.209], [10.311, 8.581, 6.688], [8.949, 4.845, 6.439], [3.718, 6.763, 9.145], [9.476, 4.48, 10.564], [9.216, 10.326, 16.47], [8.449, 4.692, 9.282], [4.523, 0.954, 9.754], [1.906, 10.106, 7.142], [2.13, 1.106, 6.565], [7.992, 1.608, 11.315], [5.07, 1.144, 6.78], [5.334, 5.141, 7.797], [6.138, 9.524, 11.255], [5.887, 8.745, 12.636], [3.011, 1.512, 9.972], [7.56, 5.972, 9.695], [7.746, 10.481, 6.167], [3.649, 1.097, 5.981], [9.071, 6.394, 5.934], [5.121, 4.808, 10.478], [4.696, 3.29, 12.558], [9.815, 1.931, 7.666], [0.899, 1.515, 5.566], [4.74, 10.25, 10.805], [9.45, 4.824, 7.996], [9.256, 0.728, 8.605], [8.181, 7.773, 8.094], [7.981, 8.925, 5.727], [3.885, 9.408, 14.331], [7.164, 0.257, 11.649], [8.751, 1.072, 5.45], [0.607, 4.538, 10.752], [6.651, 8.546, 10.094], [1.082, 3.173, 10.018], [1.806, 0.953, 20.939], [7.074, 9.153, 24.121], [5.368, 7.589, 19.012], [8.824, 6.569, 23.022], [5.321, 1.317, 23.02], [3.637, 5.081, 20.422], [5.321, 6.566, 23.023], [5.39, 6.402, 20.891], [7.011, 4.942, 20.474], [7.39, 0.939, 18.68], [8.928, 2.357, 19.407], [9.817, 5.831, 18.545], [1.82, 10.448, 24.491], [1.118, 4.37, 12.324], [0.076, 5.16, 22.543], [1.746, 5.918, 20.731], [0.073, 9.156, 24.122], [1.821, 6.567, 23.027], [0.069, 10.41, 22.538], [4.732, 3.374, 17.476], [5.349, 3.865, 20.753], [3.57, 10.405, 22.536], [0.073, 3.904, 24.124], [7.073, 2.43, 22.732], [1.82, 2.754, 24.547], [8.798, 6.4, 20.882], [8.725, 7.561, 19.17], [3.929, 6.132, 18.779], [9.121, 2.681, 17.35], [8.824, 8.005, 24.549], [8.954, 9.06, 20.527], [5.321, 10.446, 24.492], [7.098, 10.202, 20.281], [0.073, 7.686, 22.732], [3.226, 3.352, 19.599], [7.074, 6.195, 18.795], [8.82, 10.446, 24.496], [3.5, 10.312, 20.34], [8.823, 1.318, 23.021], [3.573, 9.153, 24.12], [0.277, 10.119, 20.473], [1.822, 8.007, 24.55], [5.406, 1.084, 20.814], [5.684, 7.524, 14.861], [7.074, 10.403, 22.536], [3.571, 7.68, 22.734], [7.11, 3.259, 15.694], [5.176, 9.092, 20.37], [1.919, 9.058, 20.007], [5.018, 2.855, 15.701], [0.072, 2.438, 22.729], [5.053, 2.505, 19.263], [8.721, 3.851, 20.811], [7.073, 7.68, 22.733], [8.819, 5.196, 24.493], [7.848, 1.312, 16.528], [8.822, 1.028, 20.913], [10.19, 8.564, 18.144], [5.322, 2.754, 24.546], [3.568, 5.153, 22.54], [10.417, 5.002, 20.381], [7.099, 3.484, 18.941], [7.07, 5.154, 22.538], [3.571, 2.431, 22.732], [5.32, 5.195, 24.496], [3.571, 3.902, 24.123], [8.824, 2.754, 24.549], [1.819, 1.319, 23.018], [7.124, 8.728, 18.785], [5.322, 8.005, 24.547], [7.072, 3.902, 24.121], [1.822, 5.197, 24.503], [5.003, 4.904, 14.938], [3.884, 10.32, 16.406], [3.388, 1.799, 15.525], [4.259, 8.562, 17.693], [7.966, 3.695, 13.725], [3.478, 5.003, 13.276], [10.417, 0.608, 18.713], [2.235, 10.208, 12.374], [8.093, 4.689, 17.299], [8.843, 7.86, 13.195], [0.252, 3.313, 19.472], [9.806, 4.596, 14.237], [6.964, 5.621, 13.36], [0.586, 2.243, 13.976], [3.829, 0.846, 18.646], [7.452, 6.037, 15.853], [1.78, 2.531, 17.556], [1.972, 7.33, 17.799]]}, "structure_after_r2SCAN": {"cell_angstrom": [10.5, 10.5, 30.0], "elements": "Si O Si Si Si O O O O Si O O Si O O O O O Si O O Si O O Si Si O Si O Si O O O O Si O O Si O Si O O O Si Si O Si Si Si O Si O O O Si O O O O O O O O Si O O O O O Si O O O Hf Hf Hf Hf Hf Hf O Hf O Hf O O O O O Hf Hf O O O O Hf O O O Hf O O O O O Hf O O O O Hf Hf Hf Hf O O O O O O O O Hf O Hf O O O Hf O O O O Hf O O O O Hf O Hf O O Hf O O Dy O O Dy Dy O Ba Dy Ba O O O O O O Ba Ba", "tags": "111101100011101111100011001001100010010001111001001111000110010000110111121221211111212122211222211112121211212212112211112112211122112222221222111111111111111111", "positions_angstrom": [[10.685, 10.016, 17.509], [1.693, 10.03, 16.92], [4.839, 8.171, 13.766], [2.219, 7.239, 9.787], [8.864, 7.868, 6.609], [9.2, 1.903, 12.335], [8.694, 1.455, 14.647], [5.533, 2.681, 6.946], [7.373, 4.471, 6.306], [2.384, 2.802, 9.162], [1.362, 5.86, 10.214], [7.156, 3.011, 11.602], [6.39, 5.95, 14.807], [10.433, 10.126, 8.837], [5.423, 2.219, 10.106], [8.697, 1.429, 9.909], [8.997, 7.906, 10.805], [6.057, 0.954, 16.256], [7.924, 7.585, 9.692], [9.747, 3.645, 5.657], [7.304, 3.575, 8.75], [9.928, 2.061, 6.037], [3.86, 7.044, 13.196], [2.055, 4.321, 14.703], [4.35, 5.27, 9.066], [6.373, 3.944, 7.456], [2.317, 8.261, 10.97], [0.784, 9.171, 7.825], [3.167, 4.187, 8.947], [0.796, 3.803, 13.868], [10.33, 10.134, 13.337], [6.188, 0.344, 5.927], [8.029, 0.079, 7.773], [1.421, 7.861, 8.51], [9.908, 1.122, 13.644], [2.064, 2.247, 7.698], [4.922, 0.519, 8.28], [5.564, 3.4, 11.202], [10.311, 8.581, 6.688], [8.949, 4.845, 6.439], [3.718, 6.763, 9.145], [9.48, 4.481, 10.566], [9.435, 10.342, 16.554], [8.453, 4.693, 9.286], [4.517, 0.957, 9.756], [1.906, 10.106, 7.142], [2.13, 1.106, 6.565], [7.993, 1.588, 11.311], [5.07, 1.144, 6.78], [5.334, 5.141, 7.797], [6.131, 9.507, 11.225], [5.916, 8.706, 12.6], [3.01, 1.517, 9.978], [7.562, 5.973, 9.695], [7.746, 10.481, 6.167], [3.649, 1.097, 5.981], [9.071, 6.394, 5.934], [5.132, 4.802, 10.475], [4.731, 3.268, 12.551], [9.815, 1.931, 7.666], [0.899, 1.515, 5.566], [4.735, 10.252, 10.806], [9.45, 4.824, 7.996], [9.256, 0.728, 8.605], [8.181, 7.773, 8.094], [7.981, 8.925, 5.727], [4.056, 9.405, 14.427], [7.162, 0.237, 11.624], [8.751, 1.072, 5.45], [0.616, 4.54, 10.746], [6.606, 8.54, 10.039], [1.075, 3.177, 10.001], [2.031, 0.945, 21.019], [7.3, 9.142, 24.211], [5.588, 7.579, 19.107], [9.05, 6.558, 23.112], [5.547, 1.306, 23.109], [3.86, 5.064, 20.516], [5.547, 6.556, 23.113], [5.62, 6.393, 20.975], [7.229, 4.938, 20.557], [7.601, 0.931, 18.763], [9.141, 2.358, 19.488], [10.03, 5.812, 18.63], [2.046, 10.437, 24.58], [1.134, 4.351, 12.307], [0.302, 5.149, 22.632], [1.966, 5.9, 20.796], [0.299, 9.145, 24.212], [2.047, 6.556, 23.116], [0.295, 10.399, 22.627], [4.937, 3.372, 17.565], [5.574, 3.853, 20.842], [3.796, 10.394, 22.625], [0.298, 3.893, 24.213], [7.299, 2.419, 22.821], [2.046, 2.743, 24.637], [9.019, 6.389, 20.968], [8.946, 7.558, 19.262], [4.17, 6.1, 18.872], [9.313, 2.678, 17.42], [9.049, 7.994, 24.639], [9.192, 9.05, 20.615], [5.547, 10.435, 24.582], [7.319, 10.195, 20.378], [0.299, 7.675, 22.821], [3.448, 3.337, 19.694], [7.301, 6.188, 18.858], [9.046, 10.435, 24.586], [3.72, 10.302, 20.436], [9.049, 1.307, 23.111], [3.798, 9.142, 24.21], [0.5, 10.121, 20.572], [2.048, 7.996, 24.64], [5.626, 1.076, 20.898], [5.873, 7.5, 14.826], [7.3, 10.392, 22.626], [3.797, 7.669, 22.824], [7.285, 3.228, 15.776], [5.381, 9.08, 20.462], [2.133, 9.05, 20.095], [5.195, 2.818, 15.805], [0.298, 2.427, 22.818], [5.276, 2.496, 19.356], [8.934, 3.84, 20.89], [7.299, 7.669, 22.822], [9.045, 5.185, 24.583], [8.042, 1.304, 16.621], [9.043, 1.022, 20.992], [10.387, 8.552, 18.202], [5.548, 2.743, 24.636], [3.794, 5.142, 22.63], [10.632, 4.989, 20.469], [7.313, 3.488, 19.016], [7.296, 5.143, 22.628], [3.797, 2.42, 22.822], [5.546, 5.184, 24.586], [3.797, 3.891, 24.213], [9.05, 2.744, 24.639], [2.045, 1.308, 23.108], [7.342, 8.722, 18.905], [5.548, 7.994, 24.636], [7.298, 3.891, 24.211], [2.048, 5.186, 24.592], [5.121, 4.878, 14.983], [4.073, 10.301, 16.512], [3.563, 1.787, 15.625], [4.472, 8.541, 17.789], [8.049, 3.618, 13.762], [3.588, 4.972, 13.339], [10.632, 0.592, 18.801], [2.326, 10.137, 12.502], [8.295, 4.695, 17.364], [8.766, 7.892, 13.225], [0.47, 3.3, 19.563], [9.895, 4.452, 14.295], [7.066, 5.551, 13.38], [0.699, 2.143, 13.866], [4.052, 0.831, 18.732], [7.573, 5.991, 15.881], [1.996, 2.491, 17.68], [2.178, 7.322, 17.959]]}, "notes_on_the_results": {"known_limit": "Where our DFT code holds a lanthanide's 4f shell in the core, it uses pslibrary's PAW files with an added f projector. That projector was set by agreement with VASP, so a repeat in VASP isn't wholly independent. "}, "run_times": ["melt and quench of 2 cells with the learned potential PET-MAD, 64 runs (162 atoms): 2,044 to 5,319 s each on 4 vCPUs (AMD EPYC, Intel Xeon).", "r²SCAN relaxation in our DFT code, 128 runs (162 atoms): 120 to 1,355 s each on 16 vCPUs (AMD EPYC, Intel Xeon).", "HSE06 single point in our DFT code, 4 runs (162 atoms): 487 to 841 s each on 16 vCPUs (AMD EPYC)."]}